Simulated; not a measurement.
{"formula": "CsKLi4Sb2", "space_group": "Pmm2", "property": "effective masses", "method": {"name": "r²SCAN+rVV10 without spin–orbit coupling or phonons, as the bare bands' conductivity masses, averaged over each edge's carriers at 300 K", "program": "The DFT code and BoltzTraP2 26.3.1", "known_error": "In our tests against HSE06 with spin–orbit coupling, r²SCAN's mean masses were 8% off for the electrons of 12 semiconductors and 13% off for the holes of nine, which were mostly too light."}, "notes": ["A carrier's mass is the harmonic mean over directions.", "The distance to the next band is the least at one k-point, among the states within 0.1 eV of the edge.", "Spin–orbit coupling on its heavy atoms can change the masses markedly.", "The remaining notes are on the crystal's structure and ground state.", "Without spin–orbit coupling, a narrow gap in r²SCAN+rVV10 of a compound of Sb, Te, Hg or Tl can be too wide as well as too narrow."], "values": {"electron_mass_mₑ": 0.31, "electron_masses_by_direction_mₑ": {"along b": 0.24, "along c": 0.3, "along a": 0.49}, "electron_density_of_states_mass_mₑ": 0.31, "effective_density_of_conduction_states_at_300_K_per_cm3": 4.3e+18, "conduction_bottom_at": "Γ", "distance_to_the_next_conduction_band_eV": 0.69, "hole_mass_mₑ": 0.48, "hole_masses_by_direction_mₑ": {"along a": 0.2, "along b": 0.75, "along c": 17}, "hole_density_of_states_mass_mₑ": 1.1, "effective_density_of_valence_states_at_300_K_per_cm3": 2.8e+19, "valence_top_at": "Γ", "distance_to_the_next_valence_band_eV": 0.35}, "structure": {"cell": {"a": 4.776, "b": 7.326, "c": 6.76}, "sites": [["Cs", "1a", 0, 0, 0], ["K", "1d", 0.5, 0.5, 0.2079], ["Li", "2g", 0, 0.1922, 0.5151], ["Li", "2h", 0.5, 0.3107, 0.6944], ["Sb", "1b", 0, 0.5, 0.7628], ["Sb", "1c", 0.5, 0, 0.4565]], "relaxed_in": "r²SCAN+rVV10", "starting_structure": "a calculated one from the Open Quantum Materials Database"}, "ground_state": {"method": "r²SCAN+rVV10", "program": "dft", "energy_above_hull_meV_per_atom": 12, "magnetic_order": "none"}, "run_times": {"this_property": ["r²SCAN+rVV10 single point with band energies (8 atoms, 48 k-points, bands at 48 k-points): 12 s on 4 vCPUs (Intel Xeon).", "r²SCAN+rVV10 single point with band energies, 5 runs (8 atoms, 48 k-points): from 7 s (bands at 170 k-points) to 14 s (bands at 320 k-points) on 16 vCPUs (Intel Xeon), summing to 53 s.", "BoltzTraP2, band interpolation and Boltzmann transport (8 atoms, 3 bands, 686 irreducible k-points): 16 s on 4 vCPUs (AMD EPYC).", "Together these used 16 vCPU-minutes."]}}